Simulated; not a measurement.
{"formula": "Ba3Sr3As4P2", "space_group": "P-62m", "property": "Seebeck coefficient against doping and temperature", "of": {"carriers": "holes"}, "method": {"name": "Boltzmann equation at a constant relaxation time, on HSE06's bands with spin–orbit coupling, as our own script fitted them to its levels and r²SCAN's", "program": "The DFT code and BoltzTraP2 26.3.1", "known_error": "In our tests on 16 doped crystals with gaps under 1 eV in r²SCAN, it missed 66 measured coefficients by 20 μV/K in the median, and nine in ten by under 70."}, "notes": ["BoltzTraP2 interpolated the bands from 132 k-points that symmetry leaves distinct, and misses further points near the edges by about 1 meV.", "Each mass is that of one parabolic band with as many holes and the same conductivity or Seebeck coefficient. Those are of the holes alone, and count the undoped crystal's own among them.", "The values without an axis are for grains of all orientations side by side.", "While one sign of carrier conducts, the coefficient depends on how the relaxation time changes with energy, and not on its length. The second set of values has scattering in proportion to the density of states, which in doped crystals missed measurements by more, nearly always falling short, and sometimes had the wrong sign.", "Doping only moves the Fermi level in the static crystal's bands, which is crude at 10²¹ per cm³. Phonon drag and polarons are left out, and whether the crystal can be so doped or so heated isn't calculated."], "caution": "Some of these results are doubtful; see the notes after them.", "structure": {"cell": {"a": 8.37, "c": 6.387}, "sites": [["Ba", "3f", 0.3568, 0, 0], ["Sr", "3g", 0.6979, 0, 0.5], ["As", "4h", "1/3", "2/3", 0.3048], ["P", "2e", 0, 0, 0.1809]], "relaxed_in": "r²SCAN+rVV10", "starting_structure": "a calculated one from the Open Quantum Materials Database"}, "values": {"net_doping_per_cm3": [1e+18, 1e+19, 1e+20, 1e+21], "seebeck_coefficient_microvolt_per_K": {"300 K": [444, 252, 100, 36], "600 K": [556, 361, 185, 66], "900 K": [321, 430, 247, 96]}, "seebeck_coefficient_with_scattering_by_density_of_states_microvolt_per_K": {"300 K": [383, 194, 45, -19], "600 K": [476, 280, 101, -17], "900 K": [133, 339, 157, 5]}, "seebeck_coefficient_by_axis_microvolt_per_K": {"a": {"300 K": [444, 251, 99, 37], "600 K": [556, 361, 185, 69], "900 K": [527, 434, 248, 97]}, "c": {"300 K": [445, 252, 100, 34], "600 K": [556, 361, 184, 64], "900 K": [176, 426, 246, 95]}}, "conductivity_over_relaxation_time_1e18_per_ohm_m_s": {"300 K": [0.04, 0.4, 3.5, 21], "600 K": [0.033, 0.33, 3.0, 17], "900 K": [0.034, 0.24, 2.2, 14]}, "conductivity_over_relaxation_time_by_axis_1e18_per_ohm_m_s": {"a": {"300 K": [0.03, 0.29, 2.6, 16], "600 K": [0.025, 0.24, 2.2, 13], "900 K": [0.021, 0.18, 1.6, 10]}, "c": {"300 K": [0.062, 0.61, 5.4, 32], "600 K": [0.051, 0.51, 4.6, 26], "900 K": [0.06, 0.37, 3.4, 21]}}, "undoped_seebeck_coefficient_microvolt_per_K": {"600 K": -398, "900 K": -342}, "undoped_seebeck_coefficient_with_scattering_by_density_of_states_microvolt_per_K": {"600 K": -529, "900 K": -408}, "undoped_seebeck_coefficient_by_axis_microvolt_per_K": {"a": {"600 K": 119, "900 K": 81}, "c": {"600 K": -569, "900 K": -462}}, "undoped_conductivity_over_relaxation_time_1e18_per_ohm_m_s": {"600 K": 0.001, "900 K": 0.033}, "undoped_conductivity_over_relaxation_time_by_axis_1e18_per_ohm_m_s": {"a": {"600 K": 0.00037, "900 K": 0.011}, "c": {"600 K": 0.0022, "900 K": 0.077}}, "undoped_carriers_of_each_sign_per_cm3": {"600 K": 8200000000000000.0, "900 K": 3.2e+17}, "fermi_level_below_the_valence_band_top_eV": {"300 K": [-0.07, 0.0, 0.1, 0.31], "600 K": [-0.2, -0.08, 0.06, 0.27], "900 K": [-0.37, -0.2, -0.01, 0.23]}, "conductivity_mass_in_electron_masses": {"300 K": [0.7, 0.71, 0.8, 1.3], "600 K": [0.84, 0.85, 0.94, 1.6], "900 K": [1.2, 1.2, 1.3, 2.1]}, "seebeck_mass_in_electron_masses": {"300 K": [0.68, 0.69, 0.77, 1.2], "600 K": [0.82, 0.82, 0.9, 1.1], "900 K": [0.98, 0.98, 1.0, 1.1]}, "highest_power_factor_over_relaxation_time_1e10_W_per_m_K2_s": {"300 K": 4.0, "600 K": 12, "900 K": 17}, "doping_at_that_power_factor_per_cm3": {"300 K": 4e+20, "600 K": 3e+20, "900 K": 3e+20}, "seebeck_coefficient_at_that_power_factor_microvolt_per_K": {"300 K": 63, "600 K": 126, "900 K": 161}, "with_a_coefficient_of_at_least_100_microvolt_per_K": {"highest_power_factor_over_relaxation_time_1e10_W_per_m_K2_s": {"300 K": 3.5}, "doping_at_that_power_factor_per_cm3": {"300 K": 1e+20}, "seebeck_coefficient_at_that_power_factor_microvolt_per_K": {"300 K": 102}}, "gap_of_these_bands_eV": 0.87}, "ground_state": {"method": "r²SCAN+rVV10", "program": "dft", "energy_above_hull_meV_per_atom": 19, "magnetic_order": "none"}, "notes_on_the_results": {"notes": ["The bands are r²SCAN's, corrected by a fit to HSE06's own levels at 34 k-points. Near the edges the fit misses a point that is left out of it by about 3 meV, on average.", "The bands have a gap of 0.87 eV, against a gap of 0.55 eV in r²SCAN with spin–orbit coupling. HSE06 was made self-consistent on a thin k-mesh, which can widen a narrow gap by about 0.05 eV.", "Within 0.3 eV of their top, the valence bands have maxima at Γ (one valley) and at Γ (one valley, 0.15 eV lower).", "The undoped crystal's own electrons and holes change the coefficient by 10 μV/K or more up to 10¹⁸ per cm³ at 900 K, and the second set's often at heavier doping and lower temperature too. Those values hang on the gap, and on giving electrons and holes the same relaxation time.", "The undoped values hang on the gap, and the coefficient above all on the assumption that electrons and holes have the same relaxation time. At 600 K they hold only for a perfect crystal, since a real one's defects can outnumber so few carriers. At 300 K the gap is too wide for the sums to give them.", "The highest power factor is sought among the dopings of 10¹⁷ to 10²¹ per cm³ that give the coefficient the carriers' own sign, and leave the Fermi level within 0.5 eV of the gap. At 300 K its coefficient is under 100 μV/K in size, so the carriers' own conduction of heat would leave a poor thermoelectric.", "The remaining notes are on the crystal's structure and ground state.", "At its size, the gap in r²SCAN+rVV10 is typically 20 to 40% too narrow, by our tests, and can be under half the real one."]}, "run_times": {"this_property": ["r²SCAN single point, 2 runs (12 atoms): 19 s (36 k-points) and 24 s (150 k-points) on 4 vCPUs (AMD EPYC).", "r²SCAN single point with band energies (12 atoms, 80 k-points, bands at 64 k-points): 19 s on 16 vCPUs (AMD EPYC).", "r²SCAN single point with band energies, 2 runs (12 atoms, 80 k-points): 19 s (bands at 6 k-points) and 22 s (bands at 13 k-points) on 4 vCPUs (AMD EPYC).", "r²SCAN+SOC single point with band energies, 6 runs (12 atoms, 80 k-points): from 31 s (bands at 5 k-points) to 93 s (bands at 73 k-points) on 16 vCPUs (Intel Xeon), summing to 6.0 min.", "Gaussian-process model of a hybrid's correction to the bands, 3 runs: 1 to 2 s each on 4 vCPUs (Intel Xeon), summing to 5 s.", "HSE06+SOC single point with band energies, 2 runs (12 atoms, 12 k-points, light settings): 4.6 min (bands at 18 k-points) and 8.7 min (bands at 12 k-points) on 16 vCPUs.", "BoltzTraP2, band interpolation and Boltzmann transport (12 atoms, 18 bands, 132 irreducible k-points): 8 s on 4 vCPUs (Intel Xeon).", "BoltzTraP2, band interpolation and search for valleys (12 atoms, 18 bands, 132 irreducible k-points): 5 s on 4 vCPUs (Intel Xeon).", "Together these used 5.3 vCPU-hours."]}}